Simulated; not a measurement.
{"material": "amorphous SiO₂/largely crystalline HfO₂ with an oxide layer of 75% W and 25% Nb", "family": "dipole layers between amorphous silica and largely crystalline hafnia", "design": {"dopant": "W", "codopant": "Nb", "share": 25}, "added_cations_1e14_per_cm2": {"Nb": 1.81, "W": 5.44}, "method": "Learned potentials made this structure. NEP89 quenched the two films, and PET-MAD relaxed them, and then, with every mass set to 25 u, melted the middle of the stack at 5000 K, held it at 3200 K for 4.5 ps, cooled it to 1400 K in 9 ps and then to 100 K, and relaxed it. r²SCAN at 500 eV (PAW, Γ point, dipole correction) then relaxed it for up to 12 steps, towards 0.12 eV/Å. Atoms tagged 0 stayed where the potentials put them, and those tagged 2 moved as one body. The undoped stacks' and crystalline oxides' values were calculated beforehand in the DFT code, with the same PAW files. A threshold shift is the vacuum step of a blank, which is the same stack with a layer of HfO₂, less this stack's.", "check_against_measurements": "This method missed its check: for six elements, differences between mean shifts were 0.32 V off, where 0.25 was allowed and predicting no change gives 0.44. That supports a large change's direction, and not its size. The other quantities are unchecked. No measured shift was compared for Nb. No measured shift was compared for W.", "limits": "There is no silicon channel, gate metal or fixed charge, and the layer was put at the interface by hand. The potentials have no explicit long-range electrostatics. PET-MAD's energies favour large dipoles more than r²SCAN's do, so it probably exaggerates differences between layers. The slab's free faces can set its gap. The melt's height is fixed by an assumed volume for each oxide, which the added thickness mostly repeats.", "note": "This is one small glass. Its step scatters from glass to glass by 0.6 to 1.2 V, depending on the layer, so only the mean of many is a prediction. A state's shares are as the DFT code divides it among the atoms, and another division would give other shares.", "zero_of_the_shifts": "The blank only adds HfO₂ to HfO₂, which should shift nothing, yet its vacuum step lies 0.26 ± 0.05 V from that of the stack with no layer, for an unknown cause. So the zero of these shifts is unsure by about that much, and those from the blank were mostly more negative than the measured ones. This layer's mean shift is negative from the blank and positive from the stack with no layer, so the calculation doesn't show which way it moves a threshold.", "threshold_shift_of_all_cells_V": {"mean": -0.154, "standard_error": 0.077, "cells": 127, "mean_from_the_stack_with_no_layer": 0.11}, "r2SCAN": {"vacuum_step_hafnia_less_silica_eV": -1.337, "slab_gap_eV": 3.026, "highest_filled_state_shares": {"O": 0.96, "Si": 0.0, "Hf": 0.04, "W": 0.0, "Nb": 0.0}, "lowest_empty_state_shares": {"O": 0.37, "Si": 0.0, "Hf": 0.04, "W": 0.33, "Nb": 0.27}, "threshold_shift_V": -0.524, "largest_force_left_eV_per_angstrom": 0.08, "dopants": {"Nb": {"effective_coordination_number": 4.32, "oxygen_bond_angstrom": 1.877, "share_of_its_oxygens_on_Si": 0.0, "share_of_its_oxygens_on_Hf": 0.67}, "W": {"effective_coordination_number": 4.14, "oxygen_bond_angstrom": 1.815, "share_of_its_oxygens_on_Si": 0.15, "share_of_its_oxygens_on_Hf": 0.54}}, "Si_O_Si_bridges": 45, "oxygens_on_one_Si": 6, "O_O_bonds": 0}, "structure_from_the_learned_potentials": {"cell_angstrom": [10.5, 10.5, 31.0], "elements": "O O O O Si O Si O O O O O Si O O Si Si Si O Si Si O O O Si O Si O O Si O O O Si O O O O O Si Si O O Si O O O O O Si Si O O O O O O Si Si O Si O O O Si Si O O Si O O Si O Hf Hf O O O O O O O O O O O O Hf O O Hf Hf O O O Hf Hf O O Hf O Hf Hf O Hf Hf Hf Hf O O Hf O Hf O O O O O O O O O O Hf O O O O Hf Hf Hf Hf O O O O Hf O Hf O O Hf O O W W O W O O W O O Nb O W O O O O O O Nb O O W O O O O O O O O O", "tags": "0100111100100001010001101111000100100000111011001000101111110001101011012121122222111221122212221112111211211122221211112111212221121222222121111111111111111111111111111111111", "positions_angstrom": [[7.958, 3.794, 7.835], [6.419, 8.873, 10.177], [5.118, 6.359, 5.535], [9.864, 5.05, 6.284], [3.18, 9.105, 9.782], [0.67, 3.256, 9.967], [3.563, 4.054, 11.08], [4.762, 9.557, 12.286], [9.252, 0.925, 7.986], [0.346, 1.408, 5.853], [4.679, 3.113, 11.776], [6.62, 9.999, 7.849], [1.799, 3.466, 8.797], [5.679, 4.941, 7.624], [5.818, 0.955, 5.676], [0.71, 9.352, 11.024], [1.825, 1.175, 6.531], [6.144, 8.86, 11.765], [1.164, 7.209, 6.742], [4.845, 2.131, 6.226], [5.746, 4.946, 5.991], [6.404, 3.401, 9.864], [6.716, 1.742, 12.064], [1.703, 10.051, 6.536], [0.646, 3.757, 11.502], [3.299, 7.303, 12.738], [8.49, 5.485, 11.884], [5.859, 7.287, 12.079], [5.318, 7.782, 7.864], [0.31, 5.913, 7.316], [3.46, 8.271, 6.19], [2.162, 4.234, 11.875], [8.858, 8.914, 9.015], [5.643, 9.071, 8.798], [3.938, 7.754, 10.236], [2.117, 8.838, 8.615], [7.311, 4.863, 5.526], [4.976, 3.59, 5.474], [1.847, 2.175, 7.819], [2.095, 8.552, 7.016], [9.422, 7.483, 9.634], [8.457, 8.407, 17.375], [8.3, 0.638, 10.463], [9.296, 1.217, 6.357], [7.339, 4.289, 11.964], [3.223, 3.622, 9.545], [4.357, 10.012, 9.116], [9.771, 6.56, 8.341], [8.447, 6.616, 10.684], [6.4, 3.652, 8.308], [5.002, 7.804, 6.264], [8.697, 2.614, 5.78], [0.25, 7.874, 10.488], [8.28, 0.032, 5.807], [0.183, 10.478, 9.991], [8.918, 0.998, 13.178], [4.345, 5.437, 10.999], [9.22, 10.491, 9.298], [10.003, 2.06, 13.712], [0.202, 9.464, 12.526], [6.719, 10.214, 6.211], [3.318, 1.574, 5.953], [5.481, 2.404, 7.736], [0.347, 2.492, 12.434], [7.874, 0.62, 12.022], [8.514, 4.124, 6.338], [2.318, 9.603, 11.039], [6.064, 8.851, 5.587], [6.273, 3.148, 11.436], [8.141, 6.037, 13.42], [1.253, 4.799, 8.048], [4.337, 6.909, 11.563], [6.23, 2.515, 23.702], [9.232, 9.383, 21.397], [7.695, 2.513, 25.094], [7.302, 6.377, 18.609], [2.133, 2.509, 21.028], [0.977, 6.016, 23.705], [0.978, 9.52, 23.702], [0.98, 2.519, 23.712], [8.953, 9.529, 23.504], [3.741, 7.769, 25.461], [9.601, 10.328, 19.626], [4.516, 9.801, 19.562], [10.315, 4.389, 21.878], [6.547, 4.261, 25.524], [3.704, 9.53, 23.505], [0.757, 9.719, 14.389], [4.76, 8.714, 14.918], [3.74, 4.267, 25.471], [5.117, 7.764, 23.995], [7.7, 6.012, 25.093], [7.424, 1.697, 20.831], [1.302, 7.768, 25.514], [8.956, 2.516, 23.512], [5.111, 0.766, 23.994], [4.0, 2.469, 21.368], [9.328, 9.441, 15.085], [4.782, 4.276, 21.877], [10.361, 0.769, 23.996], [10.341, 7.844, 21.856], [3.545, 9.329, 21.4], [0.817, 1.245, 20.368], [6.553, 7.764, 25.52], [6.807, 6.583, 20.597], [8.795, 3.264, 16.412], [7.7, 9.517, 25.091], [8.241, 1.223, 19.142], [1.951, 10.254, 20.974], [4.644, 0.663, 21.881], [2.45, 6.016, 25.091], [6.227, 9.515, 23.705], [2.448, 2.517, 25.099], [8.987, 4.268, 25.468], [7.719, 8.299, 20.826], [1.296, 0.766, 25.523], [3.487, 9.659, 17.069], [9.67, 2.591, 19.804], [2.239, 5.178, 20.487], [7.347, 2.9, 17.997], [8.987, 0.765, 25.469], [10.068, 0.782, 21.941], [7.598, 4.846, 21.104], [5.19, 6.402, 17.614], [6.544, 0.766, 25.52], [6.764, 10.128, 15.546], [3.738, 0.769, 25.467], [1.299, 4.27, 25.526], [10.365, 7.769, 23.992], [8.626, 3.21, 21.456], [0.654, 6.075, 21.134], [10.364, 4.265, 24.0], [4.816, 4.46, 17.174], [8.954, 6.018, 23.508], [8.992, 7.77, 25.461], [3.707, 6.014, 23.508], [2.449, 9.52, 25.089], [3.705, 2.521, 23.513], [5.112, 4.262, 23.999], [2.796, 2.115, 16.167], [6.228, 6.012, 23.709], [3.788, 6.024, 21.332], [1.565, 1.262, 18.46], [8.922, 1.114, 16.895], [8.215, 9.943, 16.385], [6.741, 5.309, 14.489], [0.256, 2.997, 16.85], [1.943, 8.277, 17.147], [0.376, 7.323, 16.963], [2.061, 8.257, 14.861], [3.585, 8.939, 13.686], [7.378, 9.628, 12.439], [10.034, 6.324, 19.465], [9.144, 6.672, 17.884], [5.068, 1.218, 17.038], [1.306, 1.517, 16.704], [2.472, 7.55, 21.493], [4.977, 6.195, 19.634], [1.795, 8.533, 18.825], [6.981, 3.754, 15.377], [0.46, 1.258, 14.776], [9.009, 5.203, 16.796], [5.447, 2.858, 17.81], [6.963, 10.46, 18.206], [5.702, 8.346, 17.532], [5.058, 9.961, 17.889], [4.76, 2.626, 19.46], [9.994, 4.872, 11.778], [3.311, 7.022, 17.151], [5.231, 5.135, 13.709], [9.32, 3.248, 14.512], [5.146, 7.616, 21.791], [2.634, 10.462, 13.81], [1.078, 10.043, 16.516], [6.396, 6.395, 15.852]]}, "structure_after_r2SCAN": {"cell_angstrom": [10.5, 10.5, 31.0], "elements": "O O O O Si O Si O O O O O Si O O Si Si Si O Si Si O O O Si O Si O O Si O O O Si O O O O O Si Si O O Si O O O O O Si Si O O O O O O Si Si O Si O O O Si Si O O Si O O Si O Hf Hf O O O O O O O O O O O O Hf O O Hf Hf O O O Hf Hf O O Hf O Hf Hf O Hf Hf Hf Hf O O Hf O Hf O O O O O O O O O O Hf O O O O Hf Hf Hf Hf O O O O Hf O Hf O O Hf O O W W O W O O W O O Nb O W O O O O O O Nb O O W O O O O O O O O O", "tags": "0100111100100001010001101111000100100000111011001000101111110001101011012121122222111221122212221112111211211122221211112111212221121222222121111111111111111111111111111111111", "positions_angstrom": [[7.958, 3.794, 7.835], [6.429, 8.925, 10.179], [5.118, 6.359, 5.535], [9.864, 5.05, 6.284], [3.168, 9.127, 9.79], [0.701, 3.254, 9.992], [3.58, 4.189, 11.036], [4.767, 9.666, 12.268], [9.252, 0.925, 7.986], [0.346, 1.408, 5.853], [4.643, 3.209, 11.779], [6.62, 9.999, 7.849], [1.799, 3.466, 8.797], [5.679, 4.941, 7.624], [5.818, 0.955, 5.676], [0.688, 9.346, 11.104], [1.825, 1.175, 6.531], [6.166, 8.995, 11.767], [1.164, 7.209, 6.742], [4.845, 2.131, 6.226], [5.746, 4.946, 5.991], [6.399, 3.448, 9.873], [6.775, 1.92, 12.116], [1.703, 10.051, 6.536], [0.685, 3.875, 11.488], [3.384, 7.394, 12.803], [8.461, 5.574, 11.869], [5.916, 7.42, 12.115], [5.318, 7.782, 7.864], [0.31, 5.913, 7.316], [3.46, 8.271, 6.19], [2.158, 4.526, 11.74], [8.858, 8.914, 9.015], [5.643, 9.071, 8.798], [3.934, 7.793, 10.272], [2.117, 8.838, 8.615], [7.311, 4.863, 5.526], [4.976, 3.59, 5.474], [1.847, 2.175, 7.819], [2.095, 8.552, 7.016], [9.431, 7.497, 9.624], [8.815, 8.908, 17.667], [8.174, 0.717, 10.373], [9.296, 1.217, 6.357], [7.233, 4.494, 11.969], [3.238, 3.702, 9.516], [4.357, 10.012, 9.116], [9.771, 6.56, 8.341], [8.427, 6.666, 10.648], [6.4, 3.652, 8.308], [5.002, 7.804, 6.264], [8.697, 2.614, 5.78], [0.243, 7.885, 10.512], [8.28, 0.032, 5.807], [0.069, 10.49, 10.141], [9.101, 1.149, 12.961], [4.462, 5.524, 11.04], [9.171, 10.504, 9.312], [10.109, 2.181, 13.685], [0.285, 9.384, 12.651], [6.719, 10.214, 6.211], [3.318, 1.574, 5.953], [5.481, 2.404, 7.736], [0.606, 2.684, 12.548], [7.896, 0.777, 11.968], [8.514, 4.124, 6.338], [2.288, 9.64, 11.029], [6.064, 8.851, 5.587], [6.245, 3.284, 11.458], [8.244, 6.24, 13.384], [1.253, 4.799, 8.048], [4.402, 6.997, 11.608], [6.593, 3.256, 23.865], [9.528, 10.082, 21.568], [8.058, 3.254, 25.258], [7.64, 6.837, 18.785], [2.554, 3.168, 20.966], [1.34, 6.756, 23.868], [1.34, 10.261, 23.865], [1.343, 3.259, 23.875], [9.316, 10.269, 23.667], [4.104, 8.51, 25.624], [9.962, 10.926, 19.783], [4.789, 10.485, 19.651], [10.686, 5.084, 22.042], [6.91, 5.002, 25.687], [4.067, 10.27, 23.668], [0.836, 9.812, 14.484], [4.901, 8.936, 14.91], [4.102, 5.008, 25.634], [5.48, 8.504, 24.158], [8.063, 6.753, 25.256], [7.894, 2.216, 21.034], [1.665, 8.509, 25.677], [9.318, 3.257, 23.676], [5.474, 1.506, 24.157], [4.368, 3.201, 21.532], [9.357, 9.804, 15.23], [5.126, 5.023, 22.054], [10.724, 1.509, 24.16], [10.696, 8.596, 22.016], [3.925, 10.043, 21.57], [1.206, 1.874, 20.41], [6.916, 8.504, 25.683], [7.177, 7.142, 20.78], [9.109, 3.674, 16.408], [8.063, 10.258, 25.254], [8.6, 1.799, 19.295], [2.323, 10.901, 21.045], [5.005, 1.394, 22.034], [2.812, 6.756, 25.254], [6.59, 10.256, 23.868], [2.811, 3.258, 25.262], [9.35, 5.008, 25.631], [8.12, 8.84, 21.002], [1.658, 1.506, 25.686], [3.787, 10.08, 17.164], [10.034, 3.21, 19.876], [2.573, 5.922, 20.671], [7.761, 3.391, 18.058], [9.35, 1.506, 25.632], [10.492, 1.534, 22.066], [7.974, 5.395, 21.278], [5.576, 6.94, 17.804], [6.907, 1.506, 25.683], [6.819, 10.559, 15.945], [4.1, 1.509, 25.63], [1.662, 5.01, 25.689], [10.728, 8.509, 24.155], [9.082, 3.797, 21.593], [0.99, 6.798, 21.32], [10.726, 5.006, 24.163], [5.183, 4.998, 17.358], [9.317, 6.759, 23.671], [9.354, 8.51, 25.624], [4.07, 6.754, 23.671], [2.811, 10.261, 25.252], [4.067, 3.261, 23.676], [5.475, 5.003, 24.162], [2.992, 2.222, 15.993], [6.591, 6.752, 23.872], [4.127, 6.766, 21.509], [1.745, 1.724, 18.412], [9.254, 1.507, 16.983], [8.399, 10.369, 16.629], [6.892, 5.767, 14.638], [0.58, 3.381, 16.607], [2.269, 8.666, 17.304], [0.688, 7.711, 17.133], [2.207, 8.399, 14.955], [3.666, 9.042, 13.749], [7.389, 9.798, 12.436], [10.336, 6.875, 19.647], [9.479, 7.097, 18.039], [5.218, 1.84, 17.306], [1.492, 1.795, 16.63], [2.832, 8.29, 21.713], [5.33, 6.84, 19.819], [2.118, 8.93, 18.979], [7.244, 4.252, 15.53], [0.529, 1.367, 14.773], [9.374, 5.59, 16.969], [5.854, 3.435, 18.006], [7.262, 11.05, 18.412], [6.021, 8.875, 17.833], [5.333, 10.526, 17.976], [5.333, 3.345, 19.721], [9.921, 4.864, 11.737], [3.658, 7.462, 17.3], [5.336, 5.515, 14.012], [9.349, 3.334, 14.475], [5.498, 8.344, 21.946], [2.66, 10.552, 13.795], [1.32, 10.304, 16.562], [6.741, 6.937, 15.984]]}, "run_times": ["melt and quench of 2 cells with the learned potential PET-MAD, 64 runs (175 atoms): 2,221 to 6,387 s each on 4 vCPUs (AMD EPYC, Intel Xeon).", "r²SCAN relaxation, 128 runs (175 atoms): 112 to 1,471 s each on 16 vCPUs (AMD EPYC, Intel Xeon).", "HSE06 single point, 4 runs (175 atoms): 628 to 1,194 s each on 16 vCPUs (AMD EPYC, Intel Xeon)."]}